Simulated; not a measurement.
{"material": "AuZn on GaN(000-1)", "family": "contacts to nitride semiconductors", "design": {"semiconductor": "GaN", "face": "(000-1)", "contact": "AuZn"}, "name": "AuZn on GaN(000-1)", "semiconductor": "GaN", "semiconductor_face": "(000-1)", "contact": "AuZn", "contact_structure": "relaxed from COD 1510322", "contact_space_group": "Pm-3m", "spin": "none, so any magnetic order is left out", "terminating_element": null, "segregated_element": null, "method": "Periodic cells of alternating semiconductor and contact, each with two interfaces and its own orientation of the contact, which takes the strain. The learned potential PET-MAD chose each cell's endings and arrangement. Our DFT code then relaxed all but the semiconductor's middle in r²SCAN (PAW, 480 eV). A barrier joins r²SCAN's Fermi level to the bulk's HSE06 band edges through the electrostatic potential in that middle, with spin–orbit coupling in the valence edge. It is the named face's, and the interface energy is the mean of that face's and the opposite one's. The interface energy is against the bulk semiconductor and the strained contact, whose strain energy is the learned potential's, at the chemical potentials given, which are in the middle of any range that is left free, and against the pure element for any added atoms. That with no reservoir has each cell at the potentials that favour it least, of those that the two crystals allow. A relaxation has settled once its forces are under 0.12 eV/Å and the next step promises under 0.03 eV, or once they are under 0.35 eV/Å and two steps have gained under 0.03 eV.", "check_against_measurements": {"summary": "This method failed its comparison with measurements on such contacts. Against published electron barriers of 13 contacts on GaN and AlN, it was 1.16 eV off (root mean square), though studies of n-type and p-type layers differ by more than that among themselves. Within one study, the difference between two contacts was 1.00 eV off, which is worse than the 0.42 eV of predicting none. AlGaN₂, BN, most compounds and interface energies are unchecked. That comparison came before the search was made to favour stoichiometric faces, and a rerun of most of its cases was still worse than predicting none. The calculated gaps of GaN and AlN are 3.15 and 5.61 eV, against a measured 3.43 (Liu et al., MRS Proceedings) and 6.02 (Physical Review B 82, 075208, 2010). So these values are this method's, and aren't known to be a real contact's.", "properties": {}}, "notes": ["with one cell, the barrier is that of the arrangement found, and another search could give a different one", "on this polar face the barrier is rough, as the potential's slope in the semiconductor's middle is followed in a straight line to the face", "every interface is clean and at 0 K; the search lets the outer 3 to 4 Å of each crystal mix, which for a reactive metal can take up most or all of the contact, as that may be only 11 Å thick", "the search is short and can miss the lowest arrangement, and the barriers have no image lowering or band bending", "the k-mesh is shifted to leave out the zone's centre, so states at a band's very edge aren't sampled; a negative barrier means that the Fermi level lies in the band, and its size is rough", "VASP supplied the band edges' small steps from the k-mesh to the true extrema, and the spin–orbit shift", "in choosing the cells, any more or less N than a stoichiometric face has was priced at whichever end of the semiconductor's range of chemical potentials favours it least", "the search could add or remove outer atoms, so the element that meets the contact needn't be the one that usually ends this face"], "electron_barrier_eV": 1.79, "hole_barrier_eV": 1.36, "hse06_band_gap_eV": 3.15, "interface_energy_J_per_m2": 1.11, "interface_energy_with_no_reservoir_J_per_m2": 1.16, "values_are": "means over the cells", "cells_without_a_result": 0, "barrier_standard_error_eV": 0.27, "barrier_standard_error_is": "from the 0.27 eV by which such a contact's cells usually scatter", "chemical_potentials_against_the_elements_eV": {"Ga": -0.65, "N": -0.65, "Au": -0.22, "Zn": -0.22}, "cells": [{"contact_face": "(111)", "contact_strains_percent": [-5.3, -5.3], "area_angstrom2": 61.6, "formula": "Au25Ga63N63Zn27", "electron_barrier_eV": 1.79, "hole_barrier_eV": 1.36, "interface_energy_J_per_m2": 1.11, "rough_electron_barrier_at_the_opposite_face_eV": 0.85, "k_mesh": [4, 4, 1], "largest_force_eV_per_angstrom": 0.061, "relaxation_settled": true, "thickest_mixed_layer_angstrom": 0.0, "contact_atoms": 52, "contact_atoms_over_3.6_angstrom_from_the_semiconductors": 36, "structure_from_the_learned_potential": {"lattice_angstrom": [[6.377, 5.523, 0.0], [-7.971, 2.761, 0.0], [0.891, -1.768, 37.915]], "species": ["Au", "Au", "Au", "Au", "Zn", "Zn", "Zn", "Zn", "Zn", "Au", "Zn", "Zn", "Au", "Au", "Au", "Au", "Ga", "Ga", "Ga", "Ga", "Ga", "Ga", "Ga", "N", "N", "N", "N", "N", "N", "N", "Ga", "Ga", "Ga", "Ga", "Ga", "Ga", "Ga", "N", "N", "N", "N", "N", "N", "N", "Ga", "Ga", "Ga", "Ga", "Ga", "Ga", "Ga", "N", "N", "N", "N", "N", "N", "N", "Ga", "Ga", "Ga", "Ga", "Ga", "Ga", "Ga", "N", "N", "N", "N", "N", "N", "N", "Ga", "Ga", "Ga", "Ga", "Ga", "Ga", "Ga", "N", "N", "N", "N", "N", "N", "N", "Ga", "Ga", "Ga", "Ga", "Ga", "Ga", "Ga", "N", "N", "N", "N", "N", "N", "N", "Ga", "Ga", "Ga", "Ga", "Ga", "Ga", "Ga", "N", "N", "N", "N", "N", "N", "N", "Ga", "Ga", "Ga", "Ga", "Ga", "Ga", "Ga", "N", "N", "N", "N", "N", "N", "N", "Ga", "Ga", "Ga", "Ga", "Ga", "Ga", "Ga", "N", "N", "N", "N", "N", "N", "N", "Zn", "Zn", "Zn", "Zn", "Zn", "Au", "Au", "Au", "Au", "Au", "Au", "Au", "Zn", "Zn", "Zn", "Au", "Zn", "Zn", "Zn", "Zn", "Au", "Au", "Au", "Au", "Zn", "Zn", "Zn", "Zn", "Au", "Au", "Au", "Au", "Zn", "Zn", "Zn", "Zn"], "cartesian_positions_angstrom": [[-3.504, 2.934, -15.688], [0.274, 1.471, -15.654], [3.775, 4.706, -15.939], [-0.793, 4.422, -15.522], [1.343, 6.173, -15.383], [2.817, 2.265, -15.501], [-1.374, 7.005, -15.292], [5.298, 5.817, -13.551], [-4.296, 3.655, -13.296], [-1.582, 2.852, -13.255], [0.342, 4.866, -13.199], [3.198, 3.983, -13.423], [1.29, 2.3, -13.2], [-2.466, 5.616, -13.167], [2.67, 6.461, -13.109], [-0.163, 7.601, -12.89], [-3.179, 5.52, -10.726], [-1.589, 2.753, -10.726], [1.586, 2.759, -10.729], [-4.821, 2.721, -10.713], [3.182, 5.546, -10.716], [-7.911, 2.74, -10.666], [-0.008, 5.548, -10.68], [3.19, 3.691, -10.108], [-1.561, 0.898, -10.093], [-3.21, 3.662, -10.096], [-0.007, 3.691, -10.061], [-6.361, 3.696, -10.008], [-1.604, 6.434, -10.013], [1.596, 6.434, -10.008], [3.188, 3.681, -8.113], [-3.197, 3.672, -8.109], [-1.584, 0.913, -8.1], [-6.37, 3.686, -8.058], [-0.002, 3.682, -8.09], [-1.598, 6.437, -8.057], [1.595, 6.439, -8.057], [-0.002, 5.517, -7.455], [-1.599, 2.755, -7.486], [3.2, 5.516, -7.477], [-3.2, 5.511, -7.479], [1.596, 2.771, -7.469], [0.002, -0.001, -7.46], [-4.779, 2.759, -7.455], [-4.778, 2.761, -5.495], [-3.192, 5.519, -5.508], [-1.595, 2.76, -5.511], [-0.0, 5.519, -5.493], [-0.001, 0.002, -5.496], [1.596, 2.766, -5.503], [3.195, 5.518, -5.506], [-6.376, 3.683, -4.878], [3.19, 3.68, -4.878], [-3.185, 3.681, -4.878], [-1.598, 6.441, -4.879], [-1.596, 0.922, -4.878], [-0.002, 3.676, -4.878], [1.598, 6.439, -4.878], [-6.377, 3.682, -2.917], [3.188, 3.682, -2.917], [-3.188, 3.682, -2.917], [-1.594, 6.443, -2.917], [-1.594, 0.92, -2.917], [0.0, 3.682, -2.917], [1.594, 6.443, -2.917], [-4.783, 2.761, -2.277], [-3.188, 5.522, -2.277], [-1.594, 2.761, -2.277], [0.0, 5.522, -2.277], [0.0, 0.0, -2.277], [1.594, 2.761, -2.277], [3.188, 5.522, -2.277], [-4.783, 2.761, -0.32], [-3.188, 5.522, -0.32], [-1.594, 2.761, -0.32], [0.0, 5.522, -0.32], [0.0, 0.0, -0.32], [1.594, 2.761, -0.32], [3.188, 5.522, -0.32], [-6.377, 3.682, 0.32], [3.188, 3.682, 0.32], [-3.188, 3.682, 0.32], [-1.594, 6.443, 0.32], [-1.594, 0.92, 0.32], [0.0, 3.682, 0.32], [1.594, 6.443, 0.32], [-6.377, 3.682, 2.277], [3.188, 3.682, 2.277], [-3.188, 3.682, 2.277], [-1.594, 6.443, 2.277], [-1.594, 0.92, 2.277], [0.0, 3.682, 2.277], [1.594, 6.443, 2.277], [-4.783, 2.761, 2.917], [-3.188, 5.522, 2.917], [-1.594, 2.761, 2.917], [0.0, 5.522, 2.917], [0.0, 0.0, 2.917], [1.594, 2.761, 2.917], [3.188, 5.522, 2.917], [-4.781, 2.763, 4.87], [-3.187, 5.525, 4.871], [-1.594, 2.764, 4.869], [0.001, 5.526, 4.87], [0.0, 0.004, 4.87], [1.593, 2.764, 4.871], [3.19, 5.526, 4.872], [-6.376, 3.683, 5.505], [3.187, 3.684, 5.503], [-3.187, 3.682, 5.507], [-1.592, 6.446, 5.503], [-1.593, 0.925, 5.51], [-0.004, 3.685, 5.508], [1.594, 6.445, 5.508], [3.187, 3.685, 7.457], [-1.592, 6.448, 7.457], [-6.376, 3.683, 7.458], [-3.183, 3.682, 7.462], [-0.007, 3.686, 7.463], [-1.592, 0.928, 7.467], [1.595, 6.447, 7.464], [-3.187, 5.524, 8.077], [1.586, 2.762, 8.08], [-4.779, 2.767, 8.1], [0.0, 0.003, 8.096], [3.189, 5.527, 8.089], [-0.0, 5.526, 8.1], [-1.594, 2.765, 8.123], [-3.183, 5.536, 10.028], [1.585, 2.76, 10.029], [-4.77, 2.776, 10.052], [3.189, 5.518, 10.044], [0.009, 0.005, 10.051], [-0.001, 5.529, 10.059], [-1.591, 2.769, 10.09], [3.18, 3.671, 10.612], [-6.372, 3.683, 10.666], [1.601, 6.452, 10.66], [-1.594, 6.455, 10.661], [-3.179, 3.703, 10.696], [0.007, 3.691, 10.697], [-1.599, 0.914, 10.681], [1.59, 6.491, 12.577], [-6.28, 3.756, 12.606], [-3.271, 4.024, 12.612], [-1.523, 0.712, 12.59], [0.159, 3.71, 12.636], [3.026, 3.55, 12.787], [-1.728, 6.302, 12.823], [-4.609, 2.801, 14.357], [-0.041, 1.799, 14.342], [0.353, 5.404, 14.596], [3.243, 5.642, 14.54], [-2.408, 4.788, 15.054], [5.648, 4.75, 15.057], [2.591, 2.565, 15.05], [-2.206, 2.192, 15.814], [-6.643, 3.173, 16.353], [0.312, 3.371, 16.38], [-4.067, 3.82, 16.89], [3.11, 4.502, 16.883], [-0.918, 6.108, 16.942], [1.705, 6.692, 16.899], [5.392, 5.282, 17.769], [-1.676, 3.809, 18.016], [2.108, 2.533, 18.162], [-2.77, 1.388, 18.714], [-6.548, 2.626, 18.97], [0.82, 4.834, 18.619], [-3.294, 5.754, 18.819], [-0.994, 5.915, 20.11], [3.016, 4.65, 20.029], [-4.171, 3.351, 19.642], [-0.248, 1.921, 19.606], [1.447, 6.604, 20.863], [5.436, 5.248, 20.763], [-1.904, 3.515, 20.952], [2.145, 2.202, 20.906]]}, "structure_relaxed_in_r2scan": {"lattice_angstrom": [[6.377, 5.523, 0.0], [-7.971, 2.761, 0.0], [0.86, -1.808, 37.903]], "species": ["Au", "Au", "Au", "Au", "Zn", "Zn", "Zn", "Zn", "Zn", "Au", "Zn", "Zn", "Au", "Au", "Au", "Au", "Ga", "Ga", "Ga", "Ga", "Ga", "Ga", "Ga", "N", "N", "N", "N", "N", "N", "N", "Ga", "Ga", "Ga", "Ga", "Ga", "Ga", "Ga", "N", "N", "N", "N", "N", "N", "N", "Ga", "Ga", "Ga", "Ga", "Ga", "Ga", "Ga", "N", "N", "N", "N", "N", "N", "N", "Ga", "Ga", "Ga", "Ga", "Ga", "Ga", "Ga", "N", "N", "N", "N", "N", "N", "N", "Ga", "Ga", "Ga", "Ga", "Ga", "Ga", "Ga", "N", "N", "N", "N", "N", "N", "N", "Ga", "Ga", "Ga", "Ga", "Ga", "Ga", "Ga", "N", "N", "N", "N", "N", "N", "N", "Ga", "Ga", "Ga", "Ga", "Ga", "Ga", "Ga", "N", "N", "N", "N", "N", "N", "N", "Ga", "Ga", "Ga", "Ga", "Ga", "Ga", "Ga", "N", "N", "N", "N", "N", "N", "N", "Ga", "Ga", "Ga", "Ga", "Ga", "Ga", "Ga", "N", "N", "N", "N", "N", "N", "N", "Zn", "Zn", "Zn", "Zn", "Zn", "Au", "Au", "Au", "Au", "Au", "Au", "Au", "Zn", "Zn", "Zn", "Au", "Zn", "Zn", "Zn", "Zn", "Au", "Au", "Au", "Au", "Zn", "Zn", "Zn", "Zn", "Au", "Au", "Au", "Au", "Zn", "Zn", "Zn", "Zn"], "cartesian_positions_angstrom": [[-3.601, 2.843, -15.584], [0.324, 1.451, -15.667], [3.725, 4.682, -15.99], [-0.837, 4.454, -15.498], [1.307, 6.047, -15.31], [2.843, 2.238, -15.54], [-1.484, 6.979, -15.296], [5.43, 5.816, -13.52], [-4.362, 3.693, -13.258], [-1.566, 2.81, -13.269], [0.345, 4.874, -13.165], [3.294, 3.93, -13.486], [1.287, 2.358, -13.222], [-2.419, 5.553, -13.125], [2.782, 6.395, -13.153], [-0.131, 7.553, -12.842], [-3.182, 5.527, -10.722], [-1.595, 2.763, -10.731], [1.575, 2.772, -10.744], [-4.832, 2.744, -10.712], [3.176, 5.548, -10.74], [-7.918, 2.738, -10.669], [-0.016, 5.561, -10.732], [3.182, 3.694, -10.109], [-1.567, 0.908, -10.104], [-3.211, 3.667, -10.091], [-0.014, 3.699, -10.068], [-6.376, 3.714, -10.01], [-1.607, 6.44, -10.006], [1.594, 6.446, -10.025], [3.184, 3.687, -8.124], [-3.199, 3.678, -8.112], [-1.586, 0.918, -8.115], [-6.377, 3.696, -8.066], [-0.003, 3.691, -8.107], [-1.598, 6.442, -8.065], [1.593, 6.446, -8.079], [-0.001, 5.522, -7.454], [-1.599, 2.76, -7.485], [3.198, 5.523, -7.478], [-3.202, 5.518, -7.474], [1.594, 2.78, -7.466], [-0.002, 0.006, -7.456], [-4.783, 2.765, -7.456], [-4.781, 2.763, -5.5], [-3.195, 5.521, -5.51], [-1.596, 2.762, -5.516], [-0.0, 5.522, -5.499], [-0.003, 0.004, -5.499], [1.594, 2.77, -5.506], [3.193, 5.522, -5.512], [-6.376, 3.687, -4.877], [3.188, 3.685, -4.876], [-3.186, 3.683, -4.877], [-1.598, 6.444, -4.878], [-1.596, 0.925, -4.877], [-0.004, 3.68, -4.877], [1.597, 6.442, -4.878], [-6.377, 3.682, -2.917], [3.188, 3.682, -2.917], [-3.188, 3.682, -2.917], [-1.594, 6.443, -2.917], [-1.594, 0.92, -2.917], [0.0, 3.682, -2.917], [1.594, 6.443, -2.917], [-4.783, 2.761, -2.277], [-3.188, 5.522, -2.277], [-1.594, 2.761, -2.277], [0.0, 5.522, -2.277], [0.0, 0.0, -2.277], [1.594, 2.761, -2.277], [3.188, 5.522, -2.277], [-4.783, 2.761, -0.32], [-3.188, 5.522, -0.32], [-1.594, 2.761, -0.32], [0.0, 5.522, -0.32], [0.0, 0.0, -0.32], [1.594, 2.761, -0.32], [3.188, 5.522, -0.32], [-6.377, 3.682, 0.32], [3.188, 3.682, 0.32], [-3.188, 3.682, 0.32], [-1.594, 6.443, 0.32], [-1.594, 0.92, 0.32], [0.0, 3.682, 0.32], [1.594, 6.443, 0.32], [-6.377, 3.682, 2.277], [3.188, 3.682, 2.277], [-3.188, 3.682, 2.277], [-1.594, 6.443, 2.277], [-1.594, 0.92, 2.277], [0.0, 3.682, 2.277], [1.594, 6.443, 2.277], [-4.783, 2.761, 2.917], [-3.188, 5.522, 2.917], [-1.594, 2.761, 2.917], [0.0, 5.522, 2.917], [0.0, 0.0, 2.917], [1.594, 2.761, 2.917], [3.188, 5.522, 2.917], [-4.776, 2.76, 4.872], [-3.183, 5.521, 4.874], [-1.588, 2.76, 4.872], [0.006, 5.522, 4.872], [0.005, 0.001, 4.872], [1.597, 2.762, 4.874], [3.195, 5.524, 4.874], [-6.37, 3.68, 5.502], [3.193, 3.683, 5.501], [-3.18, 3.679, 5.507], [-1.587, 6.444, 5.502], [-1.587, 0.922, 5.511], [0.002, 3.682, 5.509], [1.6, 6.443, 5.506], [3.195, 3.683, 7.457], [-1.578, 6.446, 7.458], [-6.366, 3.679, 7.456], [-3.169, 3.675, 7.465], [0.002, 3.681, 7.468], [-1.582, 0.923, 7.472], [1.605, 6.443, 7.464], [-3.174, 5.523, 8.067], [1.599, 2.757, 8.078], [-4.768, 2.763, 8.093], [0.014, 0.0, 8.098], [3.199, 5.524, 8.092], [0.013, 5.522, 8.102], [-1.581, 2.757, 8.128], [-3.168, 5.534, 10.016], [1.602, 2.749, 10.031], [-4.762, 2.772, 10.051], [3.198, 5.515, 10.054], [0.026, -0.0, 10.06], [0.016, 5.522, 10.068], [-1.571, 2.754, 10.108], [3.198, 3.665, 10.599], [-6.355, 3.677, 10.682], [1.612, 6.452, 10.675], [-1.58, 6.443, 10.653], [-3.162, 3.702, 10.673], [0.029, 3.687, 10.698], [-1.586, 0.897, 10.698], [1.612, 6.598, 12.587], [-6.28, 3.804, 12.637], [-3.284, 4.001, 12.575], [-1.465, 0.59, 12.603], [0.228, 3.673, 12.63], [3.059, 3.562, 12.76], [-1.722, 6.317, 12.8], [-4.55, 2.862, 14.377], [-0.097, 1.827, 14.338], [0.354, 5.433, 14.564], [3.198, 5.611, 14.557], [-2.322, 4.733, 15.037], [5.646, 4.736, 15.019], [2.554, 2.636, 15.037], [-2.198, 2.152, 15.877], [-6.603, 3.235, 16.296], [0.289, 3.351, 16.405], [-4.068, 3.845, 16.878], [3.038, 4.533, 16.955], [-0.949, 6.158, 16.91], [1.667, 6.714, 16.898], [5.376, 5.37, 17.595], [-1.692, 3.868, 18.023], [2.078, 2.54, 18.208], [-2.816, 1.316, 18.78], [-6.588, 2.614, 18.91], [0.766, 4.874, 18.622], [-3.311, 5.864, 18.775], [-1.055, 5.954, 20.14], [2.89, 4.58, 20.136], [-4.177, 3.388, 19.568], [-0.311, 1.868, 19.57], [1.41, 6.644, 20.762], [5.36, 5.248, 20.812], [-1.938, 3.465, 20.928], [2.027, 2.016, 20.935]]}}], "notes_on_the_results": {"notes": ["the search could add or remove atoms at the chemical potentials given, as if from a reservoir, and the interface energy includes what that gained; had the two crystals been their only source, with pure elements left over, the same cells would give 1.16 J/m², or less if those elements reacted in turn"]}, "run_times": ["structure search with the learned potential PET-MAD (178 atoms): 929 s on 16 vCPUs (AMD EPYC).", "r²SCAN relaxation in our DFT code (178 atoms): 317 s on 16 vCPUs (AMD EPYC).", "r²SCAN single point in our DFT code (178 atoms): 2,526 s on 16 vCPUs (AMD EPYC)."]}